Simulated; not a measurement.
{"material": "amorphous SiO₂/largely crystalline HfO₂ with an oxide layer of 75% Ti and 25% Sn", "family": "dipole layers between amorphous silica and largely crystalline hafnia", "design": {"dopant": "Sn", "codopant": "Ti", "share": 75}, "added_cations_1e14_per_cm2": {"Sn": 1.81, "Ti": 5.44}, "method": "Learned potentials made this structure. NEP89 quenched the two films, and PET-MAD relaxed them, and then, with every mass set to 25 u, melted the middle of the stack at 5000 K, held it at 3200 K for 4.5 ps, cooled it to 1400 K in 9 ps and then to 100 K, and relaxed it. r²SCAN at 500 eV (PAW, Γ point, dipole correction) then relaxed it for up to 12 steps, towards 0.12 eV/Å. Atoms tagged 0 stayed where the potentials put them, and those tagged 2 moved as one body. The undoped stacks' and crystalline oxides' values were calculated beforehand in the DFT code, with the same PAW files. A threshold shift is the vacuum step of a blank, which is the same stack with a layer of HfO₂, less this stack's.", "check_against_measurements": "This method missed its check: for six elements, differences between mean shifts were 0.32 V off, where 0.25 was allowed and predicting no change gives 0.44. That supports a large change's direction, and not its size. The other quantities are unchecked. No measured shift was compared for Sn. Measured with Ti alone, in other stacks: about +0.25 V for 1 nm of its oxide (Maeng et al., Applied Physics Letters 96, 082905, 2010).", "limits": "There is no silicon channel, gate metal or fixed charge, and the layer was put at the interface by hand. The potentials have no explicit long-range electrostatics. PET-MAD's energies favour large dipoles more than r²SCAN's do, so it probably exaggerates differences between layers. The slab's free faces can set its gap. The melt's height is fixed by an assumed volume for each oxide, which the added thickness mostly repeats.", "note": "This is one small glass. Its step scatters from glass to glass by 0.6 to 1.2 V, depending on the layer, so only the mean of many is a prediction. A state's shares are as the DFT code divides it among the atoms, and another division would give other shares.", "zero_of_the_shifts": "The blank only adds HfO₂ to HfO₂, which should shift nothing, yet its vacuum step lies 0.26 ± 0.05 V from that of the stack with no layer, for an unknown cause. So the zero of these shifts is unsure by about that much, and those from the blank were mostly more negative than the measured ones. This layer's mean shift is negative from the blank and positive from the stack with no layer, so the calculation doesn't show which way it moves a threshold.", "threshold_shift_of_all_cells_V": {"mean": -0.15, "standard_error": 0.065, "cells": 123, "mean_from_the_stack_with_no_layer": 0.126}, "r2SCAN": {"vacuum_step_hafnia_less_silica_eV": -2.959, "slab_gap_eV": 1.402, "highest_filled_state_shares": {"Si": 0.05, "O": 0.94, "Hf": 0.0, "Sn": 0.0, "Ti": 0.01}, "lowest_empty_state_shares": {"Si": 0.0, "O": 0.2, "Hf": 0.03, "Sn": 0.02, "Ti": 0.76}, "threshold_shift_V": 1.127, "largest_force_left_eV_per_angstrom": 0.367, "dopants": {"Sn": {"effective_coordination_number": 4.76, "oxygen_bond_angstrom": 2.018, "share_of_its_oxygens_on_Si": 0.2, "share_of_its_oxygens_on_Hf": 0.9}, "Ti": {"effective_coordination_number": 4.36, "oxygen_bond_angstrom": 1.892, "share_of_its_oxygens_on_Si": 0.36, "share_of_its_oxygens_on_Hf": 0.72}}, "Si_O_Si_bridges": 42, "oxygens_on_one_Si": 13, "O_O_bonds": 0}, "structure_from_the_learned_potentials": {"cell_angstrom": [10.5, 10.5, 29.0], "elements": "Si O O O O Si O Si O O O O O O O O Si O O O O Si Si O Si Si Si Si O O O O O O O O O Si O O O Si Si O O O Si O Si Si Si Si O O Si O O O O O O O Si Si O O Si Si O Si O O Hf O O O Hf O O Hf O Hf Hf Hf O O O Hf Hf Hf O O O O O O O O O O O Hf O Hf Hf O O O Hf Hf O Hf O Hf O O O O O Hf Hf O O O O O Hf O O O O Hf Hf O Hf O O O O O O O Hf Hf Sn O Ti O O O Ti O O Ti O O O Sn O O O O Ti Ti Ti O O O", "tags": "111110011001101000000000011101110111111111001001100110110110101100000001212111111121211212121212122122221121111111212222212221112212211122221222111111111111111111111111", "positions_angstrom": [[1.638, 9.921, 11.646], [5.796, 2.936, 10.255], [8.322, 8.246, 12.612], [2.013, 8.349, 10.895], [4.344, 0.469, 10.334], [8.188, 0.898, 6.856], [1.486, 5.811, 5.207], [4.623, 1.981, 10.915], [10.204, 7.116, 11.182], [5.612, 6.841, 7.204], [10.018, 4.666, 8.466], [8.417, 3.408, 10.228], [6.47, 1.33, 19.121], [2.063, 1.444, 7.827], [8.838, 9.202, 10.27], [3.98, 1.221, 5.878], [5.26, 0.381, 6.449], [0.76, 6.857, 7.522], [5.217, 0.581, 8.05], [10.128, 4.132, 5.96], [8.543, 2.496, 7.183], [6.962, 6.324, 8.002], [1.515, 7.2, 6.116], [6.756, 0.891, 6.044], [4.861, 9.972, 9.158], [1.325, 6.914, 11.039], [9.739, 2.491, 10.626], [8.91, 1.903, 13.513], [9.312, 0.175, 5.882], [3.225, 2.79, 10.894], [6.901, 4.854, 11.839], [1.832, 6.192, 12.427], [3.102, 7.544, 6.33], [0.08, 9.599, 12.109], [5.062, 1.714, 12.453], [1.758, 1.063, 12.261], [6.242, 9.35, 9.765], [2.271, 8.728, 14.438], [1.644, 0.03, 10.044], [10.218, 1.598, 9.332], [6.648, 5.345, 9.308], [5.891, 0.979, 13.597], [1.259, 4.335, 5.92], [4.125, 8.691, 8.465], [1.551, 5.872, 9.787], [7.865, 5.227, 7.137], [2.407, 1.551, 6.197], [5.9, 9.447, 19.923], [5.945, 5.334, 13.048], [0.943, 5.465, 8.343], [9.067, 4.085, 7.215], [7.721, 9.166, 9.146], [7.319, 1.692, 13.746], [0.387, 9.993, 7.746], [9.526, 8.537, 11.557], [9.572, 0.925, 14.642], [1.448, 0.438, 5.501], [9.235, 1.649, 11.952], [9.258, 3.444, 13.944], [7.754, 7.709, 8.435], [0.593, 3.24, 11.151], [8.077, 10.421, 8.201], [6.939, 4.12, 10.371], [1.93, 2.615, 11.892], [0.643, 8.482, 5.564], [5.111, 9.277, 6.125], [0.287, 9.986, 6.123], [4.492, 8.036, 7.008], [2.027, 2.975, 5.463], [0.948, 0.635, 8.747], [1.867, 4.512, 7.424], [2.259, 3.592, 13.201], [8.387, 9.611, 22.254], [8.723, 2.643, 20.114], [4.506, 9.604, 23.741], [7.141, 0.056, 16.911], [10.187, 0.848, 19.594], [9.812, 9.562, 17.119], [8.641, 6.1, 20.157], [5.147, 3.916, 16.334], [6.204, 5.724, 16.591], [4.475, 6.926, 16.244], [0.553, 0.849, 23.352], [4.676, 7.772, 19.639], [7.272, 0.862, 21.971], [9.275, 1.392, 17.853], [0.955, 8.023, 18.085], [5.804, 0.857, 23.365], [10.085, 7.643, 16.2], [3.144, 6.095, 22.26], [8.685, 9.646, 19.984], [1.698, 9.597, 23.779], [3.852, 5.314, 17.808], [4.507, 6.098, 23.742], [8.637, 7.599, 18.119], [1.699, 6.094, 23.779], [0.775, 2.523, 19.882], [6.952, 6.11, 23.793], [1.702, 2.596, 23.778], [3.327, 6.17, 20.152], [4.557, 4.354, 21.777], [0.555, 7.848, 23.356], [4.553, 0.852, 21.78], [0.554, 4.347, 23.355], [4.791, 0.646, 19.693], [6.099, 7.749, 18.122], [4.51, 2.606, 23.734], [6.254, 4.296, 14.304], [7.73, 2.588, 18.247], [10.033, 7.846, 19.666], [8.943, 6.09, 15.607], [7.345, 9.338, 18.454], [1.353, 4.284, 18.302], [10.153, 4.338, 19.666], [9.8, 0.861, 21.768], [3.663, 2.587, 19.931], [9.804, 7.856, 21.772], [4.557, 7.847, 21.782], [9.757, 9.611, 23.726], [5.803, 4.357, 23.367], [8.39, 6.11, 22.26], [3.139, 7.342, 14.718], [7.275, 7.859, 21.975], [6.953, 2.608, 23.787], [6.949, 9.608, 23.784], [4.025, 0.008, 17.931], [4.551, 4.58, 19.644], [8.344, 8.808, 15.243], [2.026, 0.847, 21.964], [9.758, 6.105, 23.733], [3.382, 7.802, 17.932], [8.388, 2.611, 22.256], [3.143, 9.598, 22.262], [1.473, 0.701, 18.205], [7.291, 5.964, 18.456], [3.312, 9.471, 20.092], [9.801, 4.359, 21.771], [2.03, 7.846, 21.97], [7.274, 4.364, 21.976], [2.026, 4.346, 21.965], [0.747, 9.576, 19.917], [9.76, 2.607, 23.728], [5.806, 7.854, 23.369], [3.142, 2.599, 22.257], [8.091, 4.444, 15.138], [8.768, 4.452, 18.161], [4.464, 10.299, 16.091], [2.526, 9.388, 13.02], [5.895, 6.085, 19.955], [6.161, 9.892, 13.363], [2.13, 9.466, 18.549], [6.264, 6.79, 13.719], [3.788, 2.658, 17.109], [7.117, 8.436, 13.875], [6.105, 4.004, 18.506], [7.179, 3.098, 16.336], [5.083, 1.165, 15.019], [2.258, 2.535, 18.349], [0.655, 6.151, 19.651], [1.121, 6.186, 16.564], [0.73, 8.381, 14.826], [3.933, 5.086, 15.256], [1.93, 6.169, 18.09], [2.893, 5.266, 13.531], [8.81, 0.016, 16.042], [2.8, 9.795, 15.623], [4.416, 5.264, 12.567], [5.288, 8.729, 15.759]]}, "structure_after_r2SCAN": {"cell_angstrom": [10.5, 10.5, 29.0], "elements": "Si O O O O Si O Si O O O O O O O O Si O O O O Si Si O Si Si Si Si O O O O O O O O O Si O O O Si Si O O O Si O Si Si Si Si O O Si O O O O O O O Si Si O O Si Si O Si O O Hf O O O Hf O O Hf O Hf Hf Hf O O O Hf Hf Hf O O O O O O O O O O O Hf O Hf Hf O O O Hf Hf O Hf O Hf O O O O O Hf Hf O O O O O Hf O O O O Hf Hf O Hf O O O O O O O Hf Hf Sn O Ti O O O Ti O O Ti O O O Sn O O O O Ti Ti Ti O O O", "tags": "111110011001101000000000011101110111111111001001100110110110101100000001212111111121211212121212122122221121111111212222212221112212211122221222111111111111111111111111", "positions_angstrom": [[1.593, 9.845, 11.609], [5.759, 2.961, 10.21], [8.333, 8.168, 12.78], [1.899, 8.298, 10.818], [4.282, 0.456, 10.299], [8.188, 0.898, 6.856], [1.486, 5.811, 5.207], [4.614, 1.962, 10.846], [10.114, 7.042, 11.188], [5.612, 6.841, 7.204], [10.018, 4.666, 8.466], [8.397, 3.369, 10.222], [6.252, 1.26, 19.154], [2.063, 1.444, 7.827], [8.736, 9.161, 10.363], [3.98, 1.221, 5.878], [5.26, 0.381, 6.449], [0.76, 6.857, 7.522], [5.217, 0.581, 8.05], [10.128, 4.132, 5.96], [8.543, 2.496, 7.183], [6.962, 6.324, 8.002], [1.515, 7.2, 6.116], [6.756, 0.891, 6.044], [4.861, 9.972, 9.158], [1.239, 6.862, 11.009], [9.724, 2.439, 10.56], [8.997, 1.525, 13.368], [9.312, 0.175, 5.882], [3.203, 2.732, 10.921], [6.916, 4.919, 11.752], [1.75, 6.138, 12.39], [3.102, 7.544, 6.33], [0.05, 9.507, 12.135], [5.188, 1.626, 12.327], [1.737, 0.968, 12.297], [6.234, 9.366, 9.773], [2.229, 8.406, 14.232], [1.597, 0.035, 10.063], [10.212, 1.616, 9.243], [6.632, 5.335, 9.279], [5.924, 0.703, 13.383], [1.259, 4.335, 5.92], [4.125, 8.691, 8.465], [1.53, 5.819, 9.796], [7.865, 5.227, 7.137], [2.407, 1.551, 6.197], [6.019, 8.824, 19.215], [5.851, 5.132, 12.927], [0.943, 5.465, 8.343], [9.067, 4.085, 7.215], [7.708, 9.167, 9.146], [7.449, 1.117, 13.6], [0.387, 9.993, 7.746], [9.465, 8.465, 11.601], [9.718, 0.483, 14.433], [1.448, 0.438, 5.501], [9.251, 1.453, 11.786], [9.242, 3.028, 13.921], [7.754, 7.709, 8.435], [0.566, 3.156, 11.153], [8.077, 10.421, 8.201], [6.935, 4.111, 10.314], [1.893, 2.51, 11.884], [0.643, 8.482, 5.564], [5.111, 9.277, 6.125], [0.287, 9.986, 6.123], [4.492, 8.036, 7.008], [2.027, 2.975, 5.463], [0.948, 0.635, 8.747], [1.867, 4.512, 7.424], [2.205, 3.481, 13.193], [8.402, 8.867, 21.795], [8.756, 1.892, 19.626], [4.521, 8.86, 23.281], [7.323, -0.032, 17.01], [10.188, 0.092, 19.062], [9.716, 9.101, 17.139], [8.681, 5.362, 19.714], [5.042, 3.29, 15.913], [6.365, 5.062, 16.159], [4.806, 6.607, 15.747], [0.567, 0.106, 22.892], [4.752, 7.098, 19.168], [7.286, 0.118, 21.512], [9.521, 1.119, 17.28], [1.045, 7.362, 17.638], [5.818, 0.113, 22.906], [10.156, 7.018, 15.88], [3.159, 5.351, 21.801], [8.671, 8.867, 19.501], [1.712, 8.853, 23.319], [3.755, 4.301, 17.465], [4.521, 5.355, 23.283], [8.786, 6.814, 17.644], [1.713, 5.351, 23.32], [0.774, 1.79, 19.436], [6.966, 5.367, 23.333], [1.716, 1.852, 23.319], [3.38, 5.453, 19.696], [4.571, 3.611, 21.318], [0.569, 7.104, 22.896], [4.567, 0.108, 21.32], [0.568, 3.604, 22.895], [4.903, -0.029, 19.319], [6.159, 7.021, 17.552], [4.524, 1.863, 23.274], [6.18, 3.885, 13.948], [7.6, 1.892, 17.836], [10.122, 7.157, 19.23], [8.926, 5.741, 15.031], [7.544, 8.566, 17.723], [1.246, 3.538, 17.739], [10.139, 3.584, 19.155], [9.814, 0.118, 21.308], [3.571, 1.915, 19.525], [9.818, 7.112, 21.312], [4.571, 7.103, 21.323], [9.771, 8.867, 23.266], [5.818, 3.613, 22.908], [8.404, 5.367, 21.801], [3.2, 7.088, 14.487], [7.289, 7.115, 21.515], [6.967, 1.865, 23.328], [6.964, 8.865, 23.325], [3.949, -0.557, 17.651], [4.6, 3.84, 19.244], [8.014, 8.528, 15.491], [2.04, 0.104, 21.504], [9.772, 5.362, 23.274], [3.52, 7.042, 17.477], [8.402, 1.868, 21.797], [3.157, 8.854, 21.802], [1.46, -0.01, 17.806], [7.322, 5.252, 18.078], [3.368, 8.697, 19.669], [9.816, 3.615, 21.312], [2.045, 7.102, 21.511], [7.289, 3.62, 21.517], [2.041, 3.603, 21.506], [0.801, 8.871, 19.527], [9.774, 1.863, 23.268], [5.82, 7.111, 22.91], [3.157, 1.855, 21.797], [7.961, 4.048, 14.974], [8.749, 3.769, 17.66], [4.244, 10.159, 15.823], [2.54, 9.257, 12.934], [5.923, 5.441, 19.53], [5.987, 9.59, 13.151], [2.204, 8.799, 18.123], [6.077, 6.543, 13.841], [3.71, 1.78, 16.585], [6.978, 8.267, 13.906], [6.139, 3.445, 18.026], [7.064, 2.516, 15.938], [5.121, 0.986, 14.787], [2.252, 1.846, 17.936], [0.684, 5.416, 19.124], [1.12, 5.551, 16.068], [0.687, 8.0, 14.569], [4.004, 4.809, 15.025], [1.98, 5.386, 17.594], [2.844, 5.159, 13.406], [9.021, -0.159, 15.967], [2.636, 9.414, 15.51], [4.348, 5.159, 12.377], [5.272, 8.648, 15.55]]}, "run_times": ["melt and quench of 2 cells with the learned potential PET-MAD, 64 runs (168 atoms): 2,200 to 5,316 s each on 4 vCPUs (AMD EPYC, Intel Xeon).", "r²SCAN relaxation, 128 runs (168 atoms): 105 to 1,274 s each on 16 vCPUs (AMD EPYC, Intel Xeon).", "HSE06 single point, 4 runs (168 atoms): 670 to 1,073 s each on 16 vCPUs (AMD EPYC, Intel Xeon)."]}